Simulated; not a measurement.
{"formula": "Ni2GaAl2", "space_group": "P-3m1", "property": "Bader charges", "method": {"name": "r²SCAN, with Bader's analysis of the density", "program": "our DFT code", "known_error": "In our tests on over 100 crystals, our DFT code's and VASP's mean charges of an element differed by 0.01 e in the median, and by about 0.3 e at most, in perchlorates, where our DFT code's match a calculation with all the electrons."}, "notes": ["A Bader charge is not an oxidation state: in a salt it's usually smaller, and in an alloy it also counts how the atoms share the space.", "Our own script averages the atoms' charges, and gives any maximum of the density on a bond between two like atoms of a non-metal or metalloid to those atoms.", "Electrons between the atoms, as in an electride, count as an atom's unless the density has a maximum there."], "values": {"mean_charges_e": {"Ni": -1.84, "Ga": 0.17, "Al": 1.75}, "mean_basin_volumes_Å3": {"Ni": 19.4, "Ga": 13.8, "Al": 7.6}}, "structure": {"cell": {"a": 3.999, "c": 4.891}, "sites": [["Ni", "2d", "1/3", "2/3", 0.1486], ["Ga", "1a", 0, 0, 0], ["Al", "2d", "1/3", "2/3", 0.6479]], "relaxed_in": "r²SCAN", "starting_structure": "a calculated one from the Open Quantum Materials Database"}, "ground_state": {"method": "r²SCAN", "program": "our DFT code", "energy_above_hull_meV_per_atom": 10, "magnetic_order": "none"}, "run_times": {"this_property": ["Our DFT code, r²SCAN single point with Bader charges (5 atoms, 1,470 k-points): 18 s on 4 vCPUs (AMD EPYC)."]}}